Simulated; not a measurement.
{"formula": "La6ZnN2", "space_group": "I4/mmm", "property": "relaxed structure and formation energy", "method": {"name": "r²SCAN+rVV10", "program": "dft"}, "notes": ["A learned potential took the relaxation's first steps, and DFT finished it. No distortion of lower symmetry was looked for, except any that an order of spins or orbitals brings, so the crystal may be unstable against one.", "The hull is built from a list of measured and predicted phases of these elements, in the same method. Most of those were relaxed by a learned potential and then loosely by DFT, which in a few left the potential's cell as it was.", "The states at the Fermi level are averaged over about 0.1 eV.", "A label such as La1 counts that element's sites, in the structure's order.", "The formation energy is relative to double hcp La, hcp Zn and N₂ molecules.", "Our list of phases has no other structure of this formula, so none was compared."], "caution": "Some of these results are doubtful; see the notes after them.", "structure": {"cell": {"a": 5.353, "c": 16.43}, "sites": [["La", "4e", 0, 0, 0.2472], ["La", "8g", 0, 0.5, 0.1044], ["Zn", "2a", 0, 0, 0], ["N", "4d", 0, 0.5, 0.25]], "relaxed_in": "r²SCAN+rVV10", "before_relaxation": {"source": "a calculated one from the Alexandria database", "space_group": "I4/mmm", "cell": {"a": 5.397, "c": 16.649}, "sites": [["La", "4e", 0, 0, 0.2481], ["La", "8g", 0, 0.5, 0.1076], ["Zn", "2a", 0, 0, 0], ["N", "4d", 0, 0.5, 0.25]]}}, "values": {"formation_energy_eV_per_atom": -0.726, "energy_above_hull_meV_per_atom": 87, "cohesive_energy_eV_per_atom": 4.8, "band_gap_eV": 0.0, "states_at_fermi_level_per_eV_per_atom": 0.91, "unenhanced_sommerfeld_coefficient_mJ_per_K2_per_mol_of_atoms": 2.15, "density_g_per_cm3": 6.54, "volume_Å3_per_atom": 26.15, "magnetic_order": "ferromagnetic", "kind_of_order_is_decided_in_this_method": false, "dimensions_of_bonding": 3, "is_polar": false, "nearest_neighbours_Å": {"La–N": 2.39, "La–Zn": 3.18}, "neighbours": {"La1": "4 N at 2.68 Å and 12 La (4 at 3.56, 4 at 3.62 and 4 at 3.79 Å)", "La2": "1 N at 2.39 Å, 2 Zn at 3.18 Å and 9 La at 3.43 to 3.79 Å", "Zn": "8 La at 3.18 Å [cube]", "N": "6 La (2 at 2.39 and 4 at 2.68 Å) [NLa₆ octahedron, uneven bonds]"}, "lowest_mixture_of_other_formulas": [{"formula": "La3ZnN", "space_group": "Pnma", "share_of_atoms": 0.556, "formation_energy_eV_per_atom": -0.817, "structure_is_from": "OQMD"}, {"formula": "La4N3", "space_group": "R-3m", "share_of_atoms": 0.259, "formation_energy_eV_per_atom": -1.388, "structure_is_from": "OQMD"}, {"formula": "La", "share_of_atoms": 0.185}], "energy_above_that_mixture_meV_per_atom": 87}, "notes_on_the_results": {"notes": ["Through its 4 N, La1 shares edges with 4 La, and corners with 12 La (La–N–La 89 to 178°). Through its 1 N, La2 shares corners with 5 La (La–N–La 89 to 180°). That count leaves out Zn.", "The magnetic order is undecided, since a rougher run with opposed spins, which are slight within the atomic spheres, ended near or below parallel spins and wasn't followed up. DFT often gives a metal weak moments that the real one lacks, so this one's may not be real."], "on_the_method": {"known_error": "On compounds with a large volume per atom in our tests, it missed measured formation enthalpies by 0.06 eV per atom and volumes by 1.7% on average. Its competing phases and elements may have used any of our builds. Put on one zero, their energies agreed within 0.13 meV per atom in nine of ten, but about one magnetic run in fifty ended in another state."}}, "run_times": {"relaxation_and_ground_state": ["The learned potential PET-MAD, first guess at the structure, which DFT may not use (9 atoms): 10 s on 4 vCPUs (AMD EPYC).", "r²SCAN+rVV10 single point, 9 runs (9 atoms): from 10 s (147 k-points, light settings) to 41 s (147 k-points, spin-polarised, light settings) on 4 vCPUs (AMD EPYC), summing to 3.5 min.", "r²SCAN+rVV10 single point, 4 runs (spin-polarised): from 10 s (9 atoms, 256 k-points, light settings) to 48 s (18 atoms, 128 k-points, light settings) on 16 vCPUs (AMD EPYC), summing to 94 s.", "r²SCAN+rVV10 relaxation, 2 runs (9 atoms, 200 k-points, spin-polarised, 7 steps): 27 to 29 s each on 16 vCPUs (AMD EPYC).", "r²SCAN+rVV10 single point with band energies (9 atoms, 392 k-points, bands at 99 k-points, spin-polarised): 26 s on 16 vCPUs (AMD EPYC).", "Together these used 61 vCPU-minutes."]}}